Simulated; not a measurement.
{"formula": "K4CaMn3F12", "space_group": "Im-3m", "property": "relaxed structure and formation energy", "method": {"name": "r²SCAN+U (U = 1.7 eV on Mn)", "program": "dft", "known_error": "On oxides and halides with a U in our tests, it missed measured formation enthalpies by 0.03 eV per atom and volumes by 1% on average. Its competing phases and elements may have used any of our builds. Put on one zero, their energies agreed within 0.13 meV per atom in nine of ten, but about one magnetic run in fifty ended in another state."}, "notes": ["A learned potential took the relaxation's first steps, and DFT finished it. No distortion of lower symmetry was looked for, except any that an order of spins or orbitals brings, so the crystal may be unstable against one.", "The hull is built from a list of measured and predicted phases of these elements, in the same method. Most of those were relaxed by a learned potential and then loosely by DFT, which in a few left the potential's cell as it was.", "The energies of the metals with a U, and of O₂, F₂ and Cl₂, each have a shift that is fitted to measured formation enthalpies.", "In our tests on fluorides of Cr and Co, the method favoured the metal's higher valence by about 0.2 eV per metal atom, which bears on the energy above the hull.", "A label such as F1 counts that element's sites, in the structure's order.", "The formation energy is relative to bcc K, fcc Ca, Mn's fitted energy and F₂'s fitted energy.", "Our list of phases has no other structure of this formula, so none was compared.", "In our tests on five chlorides and bromides, the gap in r²SCAN with a U was up to 1.5 eV too narrow. We have tested no fluoride, whose gap may be several eV too narrow.", "r²SCAN+U can choose the wrong magnetic order, or give one to a crystal that really has none."], "values": {"formation_energy_eV_per_atom": -3.198, "energy_above_hull_meV_per_atom": 12, "band_gap_eV": 3.91, "density_g_per_cm3": 3.19, "volume_Å3_per_atom": 15.35, "magnetic_order": "antiferromagnetic", "kind_of_order_is_decided_in_this_method": true, "net_moment_μB_per_formula_unit": 0.0, "dimensions_of_bonding": 3, "is_polar": false, "nearest_neighbours_Å": {"Mn–F": 2.06, "Ca–F": 2.19, "K–F": 3.01}, "neighbours": {"K": "12 F at 3.01 Å [KF₁₂ cuboctahedron]", "Ca": "6 F at 2.19 Å [CaF₆ octahedron]", "Mn": "6 F (2 at 2.06 and 4 at 2.13 Å) [MnF₆ octahedron]", "F1": "2 Mn at 2.13 Å (180° apart) and 4 K at 3.01 Å", "F2": "1 Mn at 2.06 Å, 1 Ca at 2.19 Å and 4 K at 3.01 Å"}, "shortest_distances_of_other_pairs_Å": {"K–Ca": 3.68, "K–Mn": 3.68}, "lowest_mixture_of_other_formulas": [{"formula": "K4Mn3F10", "space_group": "I4/mmm", "share_of_atoms": 0.85, "formation_energy_eV_per_atom": -3.025, "structure_is_from": "Alexandria"}, {"formula": "CaF2", "space_group": "Fm-3m", "share_of_atoms": 0.15, "formation_energy_eV_per_atom": -4.259, "structure_is_from": "the Materials Project"}], "energy_above_that_mixture_meV_per_atom": 12}, "structure": {"cell": {"a": 8.5}, "sites": [["K", "8c", 0.25, 0.25, 0.25], ["Ca", "2a", 0, 0, 0], ["Mn", "6b", 0, 0.5, 0.5], ["F", "12d", 0.25, 0, 0.5], ["F", "12e", 0.2572, 0, 0]], "relaxed_in": "r²SCAN+U (U = 1.7 eV on Mn)", "before_relaxation": {"source": "a calculated one from the Alexandria database", "space_group": "Im-3m", "cell": {"a": 8.628}, "sites": [["K", "8c", 0.25, 0.25, 0.25], ["Ca", "2a", 0, 0, 0], ["Mn", "6b", 0, 0.5, 0.5], ["F", "12d", 0.25, 0, 0.5], ["F", "12e", 0.2569, 0, 0]]}}, "notes_on_the_results": {"notes": ["Through its 6 F, Ca shares corners with 6 Mn. Through its 6 F, Mn shares corners with 2 Ca and 4 Mn (Mn–F–Mn 180°). That count leaves out K.", "Occupations of the d shells' natural orbitals, out of 1 for each spin, with U = 1.7 eV on Mn: Mn, majority 1.00 × 3, 0.99 × 2 and minority 0.08, 0.07, 0.03 × 3.", "Whether the band gap is direct is left open, since the calculated cell, of 40 atoms, is nearly 8 copies of a smaller one, whose bands it folds together."]}, "run_times": {"relaxation_and_ground_state": ["The learned potential PET-OMat, first guess at the structure, which DFT may not use (20 atoms): 8 s on 4 vCPUs (AMD EPYC).", "r²SCAN+U single point, 8 runs (spin-polarised): from 10 s (20 atoms, 3×3×3 k-mesh, light settings) to 50 s (40 atoms, 16 k-points, light settings) on 4 vCPUs (Intel Xeon), summing to 3.1 min.", "r²SCAN+U single point (40 atoms, 54 k-points, spin-polarised): 24 s on 16 vCPUs (Intel Xeon).", "r²SCAN+U relaxation (20 atoms, 3×3×3 k-mesh, spin-polarised, 5 steps): 23 s on 4 vCPUs (Intel Xeon).", "r²SCAN+U single point with band energies, 2 runs (40 atoms, 54 k-points, spin-polarised): 12 s (bands at 16 k-points) and 52 s (bands at 26 k-points) on 16 vCPUs.", "Together these used 38 vCPU-minutes."]}}